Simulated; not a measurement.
{"formula": "Ca10V6O25", "space_group": "P-3", "property": "effective masses", "method": {"name": "r²SCAN without spin–orbit coupling or phonons, as the bare bands' conductivity masses, averaged over each edge's carriers at 300 K", "program": "The DFT code and BoltzTraP2 26.3.1"}, "notes": ["A carrier's mass is the harmonic mean over directions.", "The distance to the next band is the least at one k-point, among the states within 0.1 eV of the edge.", "A density-of-states mass gives the effective density of states at 300 K, and can lie under the conductivity mass where a band isn't parabolic.", "Values are capped at 50 mₑ. A heavier mass is only rough, and the interpolation's noise can make it far too light.", "The remaining notes are on the crystal's structure and ground state.", "In our tests on thirteen oxides of pentavalent V, the gap in r²SCAN was from 13% narrower than the measured one to 30% wider, and more often wider."], "caution": "Some of these results are doubtful; see the notes after them.", "structure": {"cell": {"a": 9.799, "c": 6.771}, "sites": [["Ca", "2d", "1/3", "2/3", 0.0164], ["Ca", "2d", "1/3", "2/3", 0.5208], ["Ca", "6g", 0.0122, 0.2411, 0.2288], ["V", "6g", 0.0273, 0.6255, 0.2596], ["O", "1a", 0, 0, 0], ["O", "6g", 0.0681, 0.7638, 0.4368], ["O", "6g", 0.1035, 0.7362, 0.052], ["O", "6g", 0.1297, 0.5256, 0.289], ["O", "6g", 0.1691, 0.4966, 0.7612]], "relaxed_in": "r²SCAN", "starting_structure": "a calculated one from the Materials Project"}, "values": {"electron_mass_mₑ": 8.0, "electron_masses_by_direction_mₑ": {"in the ab plane": 6.6, "along c": 14}, "electron_density_of_states_mass_mₑ": 6.5, "effective_density_of_conduction_states_at_300_K_per_cm3": 4.2e+20, "conduction_bottom_at": "A", "distance_to_the_next_conduction_band_eV": 0.02, "hole_mass_mₑ": "over 50", "hole_masses_by_direction_mₑ": {"in the ab plane": "over 50", "along c": "over 50"}, "hole_density_of_states_mass_mₑ": 26, "effective_density_of_valence_states_at_300_K_per_cm3": 3.4e+21, "valence_top_at": "Γ", "distance_to_the_next_valence_band_eV": 0.0}, "ground_state": {"method": "r²SCAN", "program": "dft", "energy_above_hull_meV_per_atom": 24, "magnetic_order": "none"}, "notes_on_the_results": {"notes": ["Holes, whose edge lies at Γ: 94 mₑ in the ab plane and 180 along c, with a harmonic mean of 110. Their density-of-states mass, with all bands and valleys, is 26.5 mₑ. Two bands meet at the edge, to within 5 meV.", "The remaining notes are on the crystal's structure and ground state.", "The crystal lies 24 meV per atom above another structure of this formula, one from the Materials Project in space group P-6."], "on_the_method": {"known_error": "We have no test on bands as narrow as its electrons' and holes', whose masses depend strongly on the functional, and whose real carriers often hop as small polarons."}}, "run_times": {"this_property": ["r²SCAN single point with band energies, 5 runs (41 atoms, 24 k-points): from 10 s (bands at 6 k-points) to 94 s (bands at 320 k-points) on 16 vCPUs (AMD EPYC), summing to 4.2 min.", "BoltzTraP2, band interpolation and Boltzmann transport (41 atoms, 15 bands, 134 irreducible k-points): 5 s on 4 vCPUs (AMD EPYC).", "Together these used 68 vCPU-minutes."]}}